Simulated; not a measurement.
{"formula": "Fe2CoPt5", "space_group": "Pbam", "property": "orbital make-up of the electronic states", "method": {"name": "r²SCAN, with Löwdin's projections of the states", "program": "our DFT code", "known_error": "In our tests on 61 crystals, our DFT code and VASP agreed within 0.05 eV on a centre and 1 point on a share nine times in ten, but another choice of orbitals often changes a share by 10 to 60% of itself, and typically moves a centre by 0.1 eV, or by 0.3 for an early metal's d and 0.7 for a metal's p."}, "notes": ["Our DFT code projects the states on free atoms' orbitals, made orthogonal by Löwdin's method, and our own script averages over energy, so counts and shares are approximate.", "A shell's centre is the mean energy of the middle 80% of its filled states, over all its element's atoms, and its marks are the means around their 10% and 90% points. Its count includes its share of the bonds, so a formally empty shell has one too.", "Energies are from the Fermi level, and states are counted down to −12 eV. A shell may have gaps between its marks, so its centre is a mean and needn't be a level. Weight in a distant band can pull a mark far out, and the centre too.", "Densities of states are of both spins, and are converged to about 5%, except beside narrow peaks and in dips. Those at the Fermi level are averaged over about 0.1 eV, so beside a steep edge they take in its tail.", "The rest of the states lies in shells that aren't named, such as most elements' outer s, or in no orbital, as between the atoms. Most metals' empty p shells aren't projected on, so their neighbours' counts and shares take in part of that weight.", "These states are calculated without spin–orbit coupling, which would split Pt 5d.", "The remaining notes are on the crystal's structure and ground state.", "r²SCAN can give a metal moments that are too large, or that the real one lacks, and can choose the wrong order."], "values": {"filled_shells": {"Fe 3d": {"electrons_per_atom": 6.4, "centre_eV": -3.98, "lower_mark_eV": -6.0, "upper_mark_eV": -1.3}, "Co 3d": {"electrons_per_atom": 7.7, "centre_eV": -2.54, "lower_mark_eV": -4.9, "upper_mark_eV": -0.7}, "Pt 5d": {"electrons_per_atom": 9.0, "centre_eV": -3.74, "lower_mark_eV": -6.3, "upper_mark_eV": -1.3}}, "states_at_the_fermi_level_per_eV_per_atom": 0.47, "mean_states_per_eV_per_atom_in_ranges_from_the_fermi_level": {"−1.5 to 0 eV": 0.9, "−0.3 to 0 eV": 0.46, "0 to 0.3 eV": 0.52, "0 to 1.5 eV": 0.97}, "shares_at_the_fermi_level_percent": {"Pt 5d": 45, "Fe 3d": 24, "Co 3d": 11, "the rest": 20}, "states_at_the_fermi_level_per_eV_per_atom_of_its_element": {"Fe 3d": 0.46, "Co 3d": 0.43, "Pt 5d": 0.34}}, "structure": {"cell": {"a": 5.431, "b": 10.882, "c": 3.839}, "sites": [["Fe", "4g", 0.2479, 0.1219, 0], ["Co", "2b", 0, 0, 0.5], ["Pt", "2d", 0, 0.5, 0.5], ["Pt", "4g", 0.2398, 0.8807, 0], ["Pt", "4h", 0.0094, 0.2451, 0.5]], "relaxed_in": "r²SCAN", "starting_structure": "a calculated one from the Alexandria database"}, "ground_state": {"method": "r²SCAN", "program": "our DFT code", "energy_above_hull_meV_per_atom": 0, "magnetic_order": "ferromagnetic"}, "notes_on_the_results": {"notes": ["Within 1.5 eV of the Fermi level the density of states, per eV and atom and averaged over about 0.1 eV, is highest (1.48) at the lower end of that range. Within 1.5 eV of the Fermi level it is lowest (0.45) at −0.10 eV."]}, "run_times": {"this_property": ["Our DFT code, r²SCAN single point with density of states (16 atoms, 252 k-points, 1,224-point k-mesh for the density of states, spin-polarised): 3.8 min on 16 vCPUs (Intel Xeon)."]}}